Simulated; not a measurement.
{"formula": "ZnGeAsP", "space_group": "Cc", "property": "effective masses", "method": {"name": "r²SCAN without spin–orbit coupling or phonons, as the bare bands' conductivity masses, averaged over each edge's carriers at 300 K", "program": "The DFT code and BoltzTraP2 26.3.1", "known_error": "In our tests against HSE06 with spin–orbit coupling, r²SCAN's mean masses were 8% off for the electrons of 12 semiconductors and 13% off for the holes of nine, which were mostly too light."}, "notes": ["A carrier's mass is the harmonic mean over directions.", "The distance to the next band is the least at one k-point, among the states within 0.1 eV of the edge.", "Coordinates of k are in the reciprocal axes of the conventional cell.", "The remaining notes are on the crystal's structure and ground state.", "The gap in r²SCAN is typically 20 to 30% too narrow, by our tests."], "structure": {"cell": {"a": 7.87, "b": 7.863, "c": 6.72, "beta": 125.5}, "sites": [["Zn", "4a", 0, 0.1345, 0], ["Ge", "4a", 0.0136, 0.3798, 0.5001], ["As", "4a", 0.1341, 0.1245, 0.7501], ["P", "4a", 0.1317, 0.3781, 0.2505]], "relaxed_in": "r²SCAN", "starting_structure": "a calculated one from the Open Quantum Materials Database"}, "values": {"electron_mass_mₑ": 0.23, "electron_masses_by_direction_mₑ": {"at 14° from the normal to the bc plane": 0.17, "along b": 0.2, "at 14° from c": 0.42}, "electron_density_of_states_mass_mₑ": 0.41, "effective_density_of_conduction_states_at_300_K_per_cm3": 6.5e+18, "conduction_bottom_at": "zone-boundary point k = (0, 1, 0)", "distance_to_the_next_conduction_band_eV": 0.0, "hole_mass_mₑ": 0.35, "hole_masses_by_direction_mₑ": {"at 2° from the normal to the ab plane": 0.3, "along b": 0.38, "at 2° from a": 0.4}, "hole_density_of_states_mass_mₑ": 0.41, "effective_density_of_valence_states_at_300_K_per_cm3": 6.5e+18, "valence_top_at": "Γ", "distance_to_the_next_valence_band_eV": 0.05}, "ground_state": {"method": "r²SCAN", "program": "dft", "energy_above_hull_meV_per_atom": 3, "magnetic_order": "none"}, "run_times": {"this_property": ["r²SCAN single point with band energies (8 atoms, 60 k-points, bands at 95 k-points): 15 s on 4 vCPUs (AMD EPYC).", "r²SCAN single point with band energies, 4 runs (8 atoms, 60 k-points): from 14 s to 16 s (both of those: bands at 320 k-points) on 16 vCPUs (AMD EPYC), summing to 62 s.", "BoltzTraP2, band interpolation and Boltzmann transport (8 atoms, 7 bands, 615 irreducible k-points): 8 s on 4 vCPUs (AMD EPYC).", "Together these used 18 vCPU-minutes."]}}